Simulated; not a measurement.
{"formula": "EuMgH4", "space_group": "Cmc2_1", "property": "Bader charges", "method": {"name": "r²SCAN, with Bader's analysis of the density", "program": "our DFT code", "known_error": "In our tests on over 100 crystals, our DFT code's and VASP's mean charges of an element differed by 0.01 e in the median, and by about 0.3 e at most, in perchlorates, where our DFT code's match a calculation with all the electrons."}, "notes": ["Sites are numbered by element in the order of the structure's list, and are given only where an element's atoms differ by 0.05 e or more.", "A Bader charge is not an oxidation state: in a salt it's usually smaller, and in an alloy it also counts how the atoms share the space.", "Our own script averages the atoms' charges, and gives any maximum of the density on a bond between two like atoms of a non-metal or metalloid to those atoms.", "The remaining notes are on the crystal's structure and ground state.", "r²SCAN can make the volume of a compound of divalent Eu 5% too small.", "r²SCAN puts europium's filled 4f states too high, so the real gap may be much wider than r²SCAN's.", "r²SCAN can choose the wrong magnetic order, or give one to a crystal that really has none."], "caution": "The crystal's structure or ground state is in some doubt; see the notes after the results.", "values": {"mean_charges_e": {"Eu": 1.47, "Mg": 1.65, "H": -0.78}, "charges_of_unlike_sites_e": {"H1": -0.8, "H2": -0.75, "H3": -0.77, "H4": -0.8}, "mean_basin_volumes_Å3": {"Eu": 19.9, "Mg": 5.7, "H": 11.1}}, "structure": {"cell": {"a": 3.863, "b": 13.105, "c": 5.542}, "sites": [["Eu", "4a", 0, 0.1516, 0], ["Mg", "4a", 0, 0.4163, 0.0505], ["H", "4a", 0, 0.068, 0.5965], ["H", "4a", 0, 0.2971, 0.2522], ["H", "4a", 0, 0.3322, 0.7725], ["H", "4a", 0, 0.4555, 0.4028]], "relaxed_in": "r²SCAN", "starting_structure": "a calculated one from the Materials Project"}, "ground_state": {"method": "r²SCAN", "program": "our DFT code", "energy_above_hull_meV_per_atom": 0, "magnetic_order": "ferromagnetic"}, "notes_on_the_results": {"notes": ["The remaining notes are on the crystal's structure and ground state.", "Learned potentials relaxed some other structures of this formula and put them higher, and DFT didn't calculate them, so one may still be lower."]}, "run_times": {"this_property": ["Our DFT code, r²SCAN single point with Bader charges (12 atoms, 320 k-points, spin-polarised): 24 s on 16 vCPUs (AMD EPYC)."]}}